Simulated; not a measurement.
{"formula": "PdTcO5", "space_group": "P1", "property": "relaxed structure and formation energy", "method": {"name": "r²SCAN+rVV10", "program": "dft", "known_error": "On layered crystals in our tests, it missed measured formation enthalpies by 0.08 eV per atom and volumes by 1.9% on average. Its competing phases and elements may have used any of our builds. Put on one zero, their energies agreed within 0.13 meV per atom in nine of ten, but about one magnetic run in fifty ended in another state."}, "notes": ["The hull is built from a list of measured and predicted phases of these elements, in the same method. Most of those were relaxed by a learned potential and then loosely by DFT, which in a few left the potential's cell as it was.", "In our tests the cohesive energies of 22 transition metals missed by 0.4 eV per atom on average, and a compound carries its elements' errors in proportion.", "The density takes Tc's mass number as 98.", "A label such as Pd1 counts that element's sites, in the structure's order.", "The formation energy is relative to fcc Pd (ferromagnetic in r²SCAN+rVV10, unlike the real metal; the moments lower that metal by about 10 meV per Pd atom), hcp Tc and O₂ molecules.", "Our list of phases has no other structure of this formula, so none was compared.", "Technetium has no stable isotope, so this crystal is radioactive.", "Where the moments lie on non-metals, the gap in r²SCAN+rVV10 can be far narrower than a hybrid functional's.", "r²SCAN+rVV10 can choose the wrong magnetic order, or give one to a crystal that really has none."], "structure": {"cell": {"a": 6.484, "b": 6.537, "c": 6.728, "alpha": 80.78, "beta": 69.31, "gamma": 58.6}, "sites": [["Pd", "1a", 0, 0, 0], ["Pd", "1a", 0.0072, 0.4988, 0.9884], ["Tc", "1a", 0.3881, 0.795, 0.3136], ["Tc", "1a", 0.6299, 0.1897, 0.6703], ["O", "1a", 0.1758, 0.6643, 0.9745], ["O", "1a", 0.2576, 0.978, 0.1193], ["O", "1a", 0.2378, 0.9519, 0.5469], ["O", "1a", 0.3054, 0.282, 0.7466], ["O", "1a", 0.3574, 0.5506, 0.3422], ["O", "1a", 0.6768, 0.4255, 0.6204], ["O", "1a", 0.7097, 0.7149, 0.2309], ["O", "1a", 0.7836, 0.0119, 0.4488], ["O", "1a", 0.7434, 0.0242, 0.878], ["O", "1a", 0.8397, 0.3337, 0.9931]], "relaxed_in": "r²SCAN+rVV10", "before_relaxation": {"source": "a calculated one from the Alexandria database", "space_group": "P1", "cell": {"a": 6.776, "b": 6.814, "c": 7.164, "alpha": 84.48, "beta": 71.36, "gamma": 60.27}, "sites": [["Pd", "1a", 0, 0, 0], ["Pd", "1a", 0.0124, 0.503, 0.9671], ["Tc", "1a", 0.4042, 0.791, 0.2833], ["Tc", "1a", 0.6308, 0.1949, 0.6839], ["O", "1a", 0.1544, 0.6802, 0.9739], ["O", "1a", 0.2396, 0.976, 0.1293], ["O", "1a", 0.2903, 0.9274, 0.5132], ["O", "1a", 0.3214, 0.276, 0.7642], ["O", "1a", 0.3838, 0.5489, 0.3033], ["O", "1a", 0.6677, 0.428, 0.6528], ["O", "1a", 0.708, 0.7271, 0.18], ["O", "1a", 0.7638, 0.0362, 0.4625], ["O", "1a", 0.7653, 0.0262, 0.8608], ["O", "1a", 0.8742, 0.3161, 0.9896]]}}, "values": {"formation_energy_eV_per_atom": -0.985, "energy_above_hull_meV_per_atom": 104, "cohesive_energy_eV_per_atom": 4.61, "band_gap_eV": 0.65, "gap_is_direct": false, "least_direct_gap_eV": 0.72, "density_g_per_cm3": 4.15, "volume_Å3_per_atom": 16.26, "magnetic_order": "ferrimagnetic", "kind_of_order_is_decided_in_this_method": true, "net_moment_μB_per_formula_unit": 0.0, "dimensions_of_bonding": 2, "is_polar": true, "nearest_neighbours_Å": {"Tc–O": 1.68, "Pd–O": 1.87}, "neighbours": {"Pd1 and Pd2": "4 O at 1.87 to 2.03 Å [PdO₄ square]", "Tc1 and Tc2": "4 O at 1.68 to 1.76 Å [TcO₄ tetrahedron]", "O1 and O10": "2 Pd at 1.87 to 1.88 Å (121 to 122° apart)", "O2, O4, O7 and O9": "1 Tc at 1.75 to 1.76 Å and 1 Pd at 2.01 to 2.03 Å (Tc–O–Pd 130 to 132°)", "O3, O5, O6 and O8": "1 Tc at 1.68 to 1.69 Å"}, "shortest_distances_of_other_pairs_Å": {"Pd–Pd": 3.27, "Pd–Tc": 3.42}, "lowest_mixture_of_other_formulas": [{"formula": "Tc2O7", "space_group": "Pbca", "share_of_atoms": 0.643, "formation_energy_eV_per_atom": -1.387, "structure_is_from": "the Materials Project"}, {"formula": "Pd2O3", "space_group": "Cmmm", "share_of_atoms": 0.357, "formation_energy_eV_per_atom": -0.553, "structure_is_from": "OQMD"}], "energy_above_that_mixture_meV_per_atom": 104}, "notes_on_the_results": {"notes": ["DFT reaches this structure both by itself and after a learned potential has taken the relaxation's first steps. No distortion of lower symmetry was looked for, except any that an order of spins or orbitals brings, so the crystal may be unstable against one.", "Through its 4 O, each Pd shares corners with 2 Pd (Pd–O–Pd 121 to 122°) and 2 Tc. Through its 4 O, each Tc shares corners with 2 Pd.", "The strongest bonds, judged by their lengths, form layers, and the shortest contact between those is Pd–O at 2.84 Å.", "Its opposed O moments are equal, as in an antiferromagnet, and it counts as ferrimagnetic only because no symmetry relates their sites.", "The band gap runs from the top of the valence bands at a point near k = (0.21, 0.31, 0.49) in the spin of the negative moments to the bottom of the conduction bands at the zone-boundary point k = (0.5, 0.5, 0) in the other. The least direct gap within one spin lies at a point near k = (0.3, 0.54, 0.44). Here k is in the reciprocal axes of the conventional cell."]}, "run_times": {"relaxation_and_ground_state": ["The learned potential PET-MAD, first guess at the structure, which DFT may not use (14 atoms): 21 s on 4 vCPUs (AMD EPYC).", "r²SCAN+rVV10 single point, 21 runs (spin-polarised): from 6 s (14 atoms, 4×4×4 k-mesh, light settings) to 25 s (28 atoms, 40 k-points, light settings) on 16 vCPUs (AMD EPYC), summing to 4.9 min.", "r²SCAN+rVV10 single point (14 atoms, 4×4×4 k-mesh, light settings): 9 s on 4 vCPUs (AMD EPYC).", "r²SCAN+rVV10 relaxation, 11 runs: from 6 s (14 atoms, 48 k-points, spin-polarised, 2 steps) to 2.2 min (28 atoms, 48 k-points, spin-polarised, 13 steps) on 16 vCPUs (AMD EPYC), summing to 9.0 min.", "r²SCAN+rVV10 single point, 6 runs (28 atoms, spin-polarised, light settings): from 78 s to 2.5 min (both of those: 32 k-points) on 16 vCPUs (AMD EPYC), summing to 10 min.", "r²SCAN+rVV10 single point with band energies, 4 runs (14 atoms, 180 k-points, spin-polarised): from 17 s (bands at 10 k-points) to 31 s (bands at 305 k-points) on 16 vCPUs (AMD EPYC), summing to 88 s.", "Together these used 6.9 vCPU-hours."]}}